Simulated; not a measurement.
{"formula": "CaSn2S3", "space_group": "P2_1/m", "property": "electric field gradients and quadrupole couplings", "method": {"name": "r²SCAN", "program": "dft", "known_error": "In our tests on 74 crystals, 83 quadrupole couplings of various elements lay typically 10% from the measured ones, and within 25% four times in five, though small ones can be far off."}, "notes": ["The gradients are for atoms at rest. Vzz is the tensor's principal value of largest size. A coupling is the size of eQVzz/h, for the isotope's tabulated quadrupole moment Q (Stone, IAEA, INDC(NDS)-0833, 2021). A site's number counts its element's sites in the structure's order.", "Spin–orbit coupling is left out, which can move the gradients at and beside Sn. In our tests it moved some heavy elements' by next to nothing, and Bi's in Bi₂Se₃ by over half.", "The remaining notes are on the crystal's structure and ground state.", "The gap in r²SCAN is typically 20 to 30% too narrow, by our tests."], "caution": "Some of these results are doubtful; see the notes after them.", "values": {"sites": {"Ca1": {"Vzz_1e21_V_per_m2": 1.27, "asymmetry": 0.45, "isotope": "43Ca", "quadrupole_coupling_size_MHz": 1.25, "highest_NQR_line_MHz": 0.262}, "Ca2": {"Vzz_1e21_V_per_m2": -1.42, "asymmetry": 0.75, "isotope": "43Ca", "quadrupole_coupling_size_MHz": 1.4, "highest_NQR_line_MHz": 0.282}, "Sn1": {"Vzz_1e21_V_per_m2": -19.2, "asymmetry": 0.08}, "Sn2": {"Vzz_1e21_V_per_m2": -8.92, "asymmetry": 0.04}, "Sn3": {"Vzz_1e21_V_per_m2": -14.4, "asymmetry": 0.5}, "Sn4": {"Vzz_1e21_V_per_m2": 14.6, "asymmetry": 0.86}, "S1": {"Vzz_1e21_V_per_m2": -6.0, "asymmetry": 0.12, "Vzz_axis": "along a (towards a neighbouring Ca)", "isotope": "33S", "quadrupole_coupling_size_MHz": 10.1, "highest_NQR_line_MHz": 5.04}, "S2": {"Vzz_1e21_V_per_m2": 5.0, "asymmetry": 0.0, "Vzz_axis": "towards a neighbouring Sn", "isotope": "33S", "quadrupole_coupling_size_MHz": 8.39, "highest_NQR_line_MHz": 4.19}, "S3": {"Vzz_1e21_V_per_m2": 2.94, "asymmetry": 0.4, "Vzz_axis": "at 13° to its shortest bond (to Sn)", "isotope": "33S", "quadrupole_coupling_size_MHz": 4.93, "highest_NQR_line_MHz": 2.53}, "S4": {"Vzz_1e21_V_per_m2": -5.9, "asymmetry": 0.52, "Vzz_axis": "towards a neighbouring Ca", "isotope": "33S", "quadrupole_coupling_size_MHz": 9.9, "highest_NQR_line_MHz": 5.17}, "S5": {"Vzz_1e21_V_per_m2": -4.77, "asymmetry": 0.29, "Vzz_axis": "towards a neighbouring Ca", "isotope": "33S", "quadrupole_coupling_size_MHz": 8.01, "highest_NQR_line_MHz": 4.06}, "S6": {"Vzz_1e21_V_per_m2": 5.47, "asymmetry": 0.59, "Vzz_axis": "towards a neighbouring Sn", "isotope": "33S", "quadrupole_coupling_size_MHz": 9.18, "highest_NQR_line_MHz": 4.85}}}, "structure": {"cell": {"a": 5.942, "b": 12.293, "c": 12.379, "beta": 90.45}, "sites": [["Ca", "2e", 0.2327, 0.25, 0.4081], ["Ca", "4f", 0.2348, 0.5827, 0.0843], ["Sn", "2e", 0.2435, 0.25, 0.7466], ["Sn", "2e", 0.2535, 0.25, 0.0739], ["Sn", "4f", 0.2286, 0.5779, 0.4151], ["Sn", "4f", 0.2477, 0.5896, 0.7518], ["S", "2e", 0.7407, 0.25, 0.3969], ["S", "2e", 0.8141, 0.25, 0.762], ["S", "2e", 0.8115, 0.25, 0.0784], ["S", "4f", 0.1884, 0.0736, 0.2568], ["S", "4f", 0.2066, 0.0893, 0.5731], ["S", "4f", 0.2589, 0.0882, 0.9286]], "relaxed_in": "r²SCAN", "starting_structure": "a calculated one from the Open Quantum Materials Database"}, "ground_state": {"method": "r²SCAN", "program": "dft", "energy_above_hull_meV_per_atom": 66, "magnetic_order": "none"}, "notes_on_the_results": {"notes": ["By Löwdin's projections, S1's p orbital along the axis of Vzz holds 1.73 electrons, and the two across it 1.51 each on average; S4's p orbital along the axis of Vzz holds 1.72 electrons, and the two across it 1.51 each on average; S6's p orbital along the axis of Vzz holds 1.48 electrons, and the two across it 1.67 each on average. These counts move charge from anions to cations, so they compare only between sites with like neighbours, and to about 0.03 electron. In our tests such counts followed large changes of a gradient, but not always those of about 10%.", "Where the asymmetry is near 1, Vzz's sign and axis say little."]}, "run_times": {"this_property": ["r²SCAN single point with electric field gradients (36 atoms, 48 k-points): 37 s on 16 vCPUs (Intel Xeon).", "r²SCAN single point (36 atoms, 48 k-points): 54 s on 16 vCPUs (Intel Xeon).", "Together these used 24 vCPU-minutes."]}}